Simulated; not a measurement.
{"formula": "Mg5Rh4Ag", "space_group": "P4/mmm", "property": "electric field gradients and quadrupole couplings", "method": {"name": "r²SCAN", "program": "dft", "known_error": "In our tests on 74 crystals, 83 quadrupole couplings of various elements lay typically 10% from the measured ones, and within 25% four times in five, though small ones can be far off."}, "notes": ["The gradients are for atoms at rest. Vzz is the tensor's principal value of largest size. A coupling is the size of eQVzz/h, for the isotope's tabulated quadrupole moment Q (Stone, IAEA, INDC(NDS)-0833, 2021). A site's number counts its element's sites in the structure's order."], "caution": "Some of these results are doubtful; see the notes after them.", "values": {"sites": {"Mg1": {"Vzz_1e21_V_per_m2": 0.08, "asymmetry": 0.0, "Vzz_axis": "along c", "isotope": "25Mg", "quadrupole_coupling_size_MHz": 0.403, "highest_NQR_line_MHz": 0.121}, "Mg2": {"Vzz_1e21_V_per_m2": -0.04, "asymmetry": 0.0, "Vzz_axis": "along c (towards a neighbouring Mg)", "isotope": "25Mg", "quadrupole_coupling_size_MHz": 0.201, "highest_NQR_line_MHz": 0.06}, "Mg3": {"Vzz_1e21_V_per_m2": 0.58, "asymmetry": 0.0, "Vzz_axis": "along c", "isotope": "25Mg", "quadrupole_coupling_size_MHz": 2.77, "highest_NQR_line_MHz": 0.832}, "Rh1": {"Vzz_1e21_V_per_m2": -0.65, "asymmetry": 0.0}, "Rh2": {"Vzz_1e21_V_per_m2": 2.89, "asymmetry": 0.0}, "Ag": {"Vzz_1e21_V_per_m2": -5.66, "asymmetry": 0.0}}}, "structure": {"cell": {"a": 3.14, "c": 15.557}, "sites": [["Mg", "1a", 0, 0, 0], ["Mg", "2g", 0, 0, 0.1942], ["Mg", "2g", 0, 0, 0.3849], ["Rh", "2h", 0.5, 0.5, 0.0974], ["Rh", "2h", 0.5, 0.5, 0.2941], ["Ag", "1d", 0.5, 0.5, 0.5]], "relaxed_in": "r²SCAN", "starting_structure": "a calculated one from the Alexandria database"}, "ground_state": {"method": "r²SCAN", "program": "dft", "energy_above_hull_meV_per_atom": 15, "magnetic_order": "none"}, "notes_on_the_results": {"notes": ["At Mg1, a coarser mesh of k-points changes the gradient by 8%.", "At Rh1, Rh2 and Ag, a coarser mesh of k-points may change the gradient by up to a quarter, or by 0.04 × 10²¹ V/m² where it is small."]}, "run_times": {"this_property": ["r²SCAN single point with electric field gradients (10 atoms, 2,646 k-points): 16 s on 16 vCPUs (AMD EPYC).", "r²SCAN single point with electric field gradients (10 atoms, 1,176 k-points): 24 s on 4 vCPUs (AMD EPYC).", "Together these used 5.9 vCPU-minutes."]}}